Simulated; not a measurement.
{"step": "Si2H6* + Br* → SiH3SiH2* + HBr*", "covered_by": "Br*, 10 in the cell, or 7.4 a nm²", "face": "Mo₃Si(110)", "about": "Part of a network of reactions for the thermal atomic layer deposition of Mo3Si on itself. The slab was cut from the crystal at rev-vdW-DF2's lattice (a = 4.891 Å), and is 6.7 Å thick, with its lowest 44% of atoms held and Si outermost. In rev-vdW-DF2 it had the lowest surface energy of 15 endings of 5 low-index faces that aren't polar, each in its smallest cell, at chemical potentials midway between those of the film's equilibria with its two neighbouring solids. In rev-vdW-DF2's tests of this slab with Cl, CO and an adatom, a finer k-mesh than the energies' moved an energy of adsorption by up to 0.008 eV (0.5%), a wider cell (where the site was the same) by 0.005 eV (0.3%), and more held layers by 0.05 eV (3.1%), where the percentages are of those energies' mean size.", "method": "Plane-wave PAW DFT in our DFT code. rev-vdW-DF2 made the structures and vibrations, from starts that learned potentials proposed, and r²SCAN+rVV10, optB88-vdW and RPBE are single points on those structures. optB88-vdW is close kin to rev-vdW-DF2, so their agreement shows little. RPBE has no dispersion, so it binds large fragments too weakly, to the slab and to each other. A star marks what is adsorbed. Energies are electronic, with no zero-point energy unless they say so. PET-MAD ran with D3 dispersion. The slab is Mo48Si24, with its lowest 32 atoms held, in a cell of 1.35 nm² by 27.5 Å, with a dipole correction. Its k-mesh is 2×2 shifted for structures and 3×3 shifted for energies, which are extrapolated from a Gaussian smearing of 0.2 eV. Each energy had a search for lower electronic states. rev-vdW-DF2's also tested for a magnet, and the other methods have spin only where it found one. In a bond or a structure the slab's atoms are marked (s) and the layer's (l), and z is from the slab's highest atom under the layer alone. Atoms count as bonded within 1.22 times the sum of their covalent radii plus 0.1 Å, and hollows of different stacking aren't told apart. Wavenumbers are with the slab held still, so by the reduced mass the stretch of a bond to one of its atoms is too low, by up to about half where that atom is much the lighter. The layer is held still too, so the stretch of a heavy atom's bond to one of its light atoms can be several times too low. The layer's copies are spectators, and whatever the equation names is added to them. Every structure has that same count, which stay whole on the slab but are arranged anew, and its energy is taken against the layer alone, as its own search arranged it, which needn't be the lowest way. What is added can squeeze the spectators into the rest of a small cell, which can cost more than on a wide face at this coverage. Only a metal atom that is added, bare or in a complex, may bond to spectators, and not if one of its ligands is their like. Any other bond to one counts as another species, and so as another step. Whether such a layer would form, or last at a process's temperature, isn't tested here. Each reactant and product is at its lowest found, in a cell of its own with the whole layer. But Si2H6* was sought by landing the free molecule, so a lower form may lie behind a barrier. A path may pass through such a form, and the values still count from the given one.", "the_layer_alone_in_rev-vdW-DF2": {"copies_by_their_bonds": {"Br to 1 Mo and 1 Si": 6, "Br to 1 Mo": 2, "Br to 1 Si": 2}}, "search": "The learned potential PET-MAD began 18 scans and 40 guesses with the bonds half made, tried tops in 112 further arrangements of the spectators, and refined the lowest. DFT tried 2 of its lowest paths, and a lower one may exist. Moves between sites, of the spectators too, are taken to be faster than the step.", "known_errors": ["Against 15 barriers of small molecules on Ru, Rh, Ir and NiAl, derived from measurements (three are those of functionals that match molecular beams, one of them RPBE), the mean absolute error was 0.41 eV (46% of the mean size) in rev-vdW-DF2, 0.50 (55%) in r²SCAN+rVV10, 0.35 (39%) in optB88-vdW and 0.16 (18%) in RPBE. On average rev-vdW-DF2 put the 7 from the gas 0.56 eV (77%) too low, the 5 splittings on the surface 0.29 eV (31%) too low and the 3 recombinations 0.28 eV (22%) too high. In rev-vdW-DF2, 29 differences between them of over 0.2 eV (0.87 on average) were 58% off, and 86% had the right sign. So rev-vdW-DF2 missed our pass mark (0.2 eV and 25%, with differences under 50% off and 85% right in sign). RPBE met it. Trends between faces are barely tested. No measured case had a halogen, a precursor or a large ligand, or was on Mo or a silicide.", "That check is of clean faces. Among spectators only two values were checked, water's binding among O on Ru and CO's barrier to burning among O on Rh (with 0.44 of a layer, against the measured 0.5), and the mean absolute error was 0.18 eV (20% of the mean size) in rev-vdW-DF2, 0.33 (37%) in r²SCAN+rVV10, 0.18 (21%) in optB88-vdW and 0.27 (30%) in RPBE. These are too few for a pass.", "A lower arrangement may exist. A fragment that is no step's reactant has seldom had such a start.", "Of 161 random states and tops on covered faces, a search twice as long from another seed found one lower by over 0.1 eV for 29 (18%), by 1.12 eV at most, and only a higher one for 25. It found one for 1 of the 2 that had none.", "In 14 random cases with no spin in the narrower cells, VASP's r²SCAN+rVV10 gave the saddles' heights over their two ends within 0.008 eV of this program's on average (1.0% of their mean size), and 0.04 eV at worst."], "outcome": "The top is a saddle that was converged on DFT's forces, with a negative curvature along its mode. DFT relaxations from its two sides gave the structures before and after it. Those could stop at 0.05 eV/Å, so either may be a shelf and no true minimum.", "top_above_the_reactants_eV": {"covered": {"rev-vdW-DF2": 1.35, "r²SCAN+rVV10": 1.46, "optB88-vdW": 1.45, "RPBE": 2.09, "range": "0.74 eV, 47% of their mean size (0.11 eV without RPBE)"}, "clean": {"r²SCAN+rVV10": 1.0, "optB88-vdW": 0.98, "RPBE": 0.93}}, "top_above_the_products_eV": {"covered": {"rev-vdW-DF2": 1.08, "r²SCAN+rVV10": 1.16, "optB88-vdW": 1.09, "RPBE": 1.59, "range": "0.51 eV, 41% of their mean size (0.08 eV without RPBE)"}, "clean": {"r²SCAN+rVV10": 0.45, "optB88-vdW": 0.32, "RPBE": 0.37}}, "reaction_energy_eV": {"covered": {"rev-vdW-DF2": 0.27, "r²SCAN+rVV10": 0.3, "optB88-vdW": 0.36, "RPBE": 0.5, "range": "0.23 eV, 64% of their mean size (0.09 eV without RPBE)", "signs": "agree"}}, "rise_of_the_top_from_the_clean_face_eV": {"r²SCAN+rVV10": 3.04, "optB88-vdW": 2.71, "RPBE": 3.56, "signs": "agree"}, "rates": {"about": "By transition-state theory, at kT/h over the highest in free energy of the top and the two sides, with no tunnelling, diffusion or count of equivalent paths. Where two fragments meet, a constant is per site, and is to be multiplied by both coverages. The adsorbate's atoms vibrate harmonically on a rigid slab, with imaginary modes and those under 50 cm⁻¹ raised to that, which understates the entropy of what is loosely bound. They leave out the layer's own vibrations and the entropy of its arrangements.", "°C": [200, 300, 400], "forward": {"rev-vdW-DF2_zero_point_change_to_the_top_eV": -0.09, "rev-vdW-DF2_prefactor_over_the_top_at_300_°C_per_s": "8.5e+10", "log10_rate_constant_per_s": {"rev-vdW-DF2": [-2.5, -0.1, 1.5], "r²SCAN+rVV10": [-3.7, -1.1, 0.7], "optB88-vdW": [-3.5, -1.0, 0.8], "RPBE": [-10.4, -6.6, -4.0], "range": [7.9, 6.5, 5.5], "range_without_RPBE": [1.2, 1.0, 0.8]}}, "backward": {"rev-vdW-DF2_zero_point_change_to_the_top_eV": -0.08, "rev-vdW-DF2_prefactor_over_the_top_at_300_°C_per_s": "6.5e+11", "log10_rate_constant_per_s": {"rev-vdW-DF2": [1.1, 3.0, 4.4], "r²SCAN+rVV10": [0.3, 2.3, 3.8], "optB88-vdW": [1.0, 2.9, 4.3], "RPBE": [-4.3, -1.4, 0.6], "range": [5.4, 4.4, 3.8], "range_without_RPBE": [0.8, 0.7, 0.6]}}}, "in_rev-vdW-DF2": {"apart": {"Si2H6*": "it lies clear of the slab", "Br*": "Br to 1 Si", "HBr*": "it lies clear of the slab", "SiH3SiH2*": "Si to 1 Mo and 1 Si; H to 1 Mo"}, "along_the_path": {"before": {"eV_against_the_top_on_the_structures_mesh": -1.1, "parting_Si5–H7_Å": 1.51, "forming_H7–Br9_Å": 3.31, "bonded": "Br to 1 Mo"}, "top": {"eV_against_the_top_on_the_structures_mesh": 0.0, "parting_Si5–H7_Å": 1.87, "forming_H7–Br9_Å": 1.66, "bonded": "Si to 1 Si; Br to 1 Mo"}, "after": {"eV_against_the_top_on_the_structures_mesh": -0.02, "parting_Si5–H7_Å": 2.1, "forming_H7–Br9_Å": 1.54, "bonded": "Si to 1 Si; Br to 1 Mo"}}, "at_the_top": {"bonds_to_the_slab_Å": {"Si5–Si(s)": [2.5], "Br9–Mo(s)": [2.67]}, "own_bonds_Å": {"Si1–H2": 1.49, "Si1–H3": 1.49, "Si1–H4": 1.5, "Si1–Si5": 2.38, "Si5–H6": 1.49, "Si5–H7": 1.87, "Si5–H8": 1.48, "H7–Br9": 1.66}, "bader_charge_e": -0.06, "bader_charges_e": {"Si1": 1.97, "H2": -0.64, "H3": -0.64, "H4": -0.64, "Si5": 1.33, "H6": -0.63, "H7": 0.04, "H8": -0.6, "Br9": -0.26}, "work_function_eV": {"the_layer_alone": 5.41, "with_it": 5.25}, "wavenumbers_cm-1": "252i 48 68 98 113 136 152 171 250 261 396 413 478 496 588 619 635 699 827 907 910 916 2136 2148 2155 2170 2217", "to_the_nearest_spectators_Å": ["H8–Br(l) 2.42", "H6–Br(l) 3.04", "Si5–Br(l) 3.32"], "structure_Å": "Si1 0.00 0.00 4.46; H2 -1.44 -0.02 4.85; H3 0.53 -1.40 4.42; H4 0.78 0.80 5.45; Si5 0.26 1.05 2.35; H6 1.74 1.07 2.16; H7 -0.82 -0.45 2.08; H8 -0.26 2.42 2.58; Br9 -1.81 -1.78 1.99; Si(s) -0.41 0.62 -0.03; Mo(s) -2.01 -1.58 -0.67; Br(l) -1.12 4.65 2.19; Br(l) 4.72 1.26 1.61; Br(l) -2.98 1.62 1.90"}}, "notes": ["Si2H6* is bound differently on the clean face (Si to 2 Mo and 2 Si; H to 1 Mo; Si to 1 Mo and 1 Si; H to 1 Si), so the two faces' values are of unlike states.", "HBr* is bound differently on the clean face (Br to 1 Mo), so the two faces' values are of unlike states."], "doubts": ["Some of these results are doubtful; see the notes after them."], "notes_on_the_results": {"doubts": ["In rev-vdW-DF2 1 of 5 starts of HBr* on the clean face didn't stay as they were. The lowest of those became Br* + H*, 0.69 eV below the given state, which may be short-lived.", "In rev-vdW-DF2 1 of 5 starts of SiH3SiH2* didn't stay as they were. The lowest of those bonded to a spectator, or changed or pushed off one, 0.36 eV below the given state, which may be short-lived.", "In rev-vdW-DF2 the minimum just after the top is shallow, and lies about 1.06 eV above the products' own states. The way on from there wasn't followed, so the barrier may be too low."]}, "run_times": ["a search for a fragment's layers with the learned potential PET-MAD (92 atoms): 2,892 s on 16 vCPUs (AMD EPYC).", "anneals by molecular dynamics, and relaxations with a learned potential, and not DFT (82 atoms): 86 s on one shared H100.", "relaxations with a learned potential, and not DFT (82 atoms): 2 s on one shared H100.", "rev-vdW-DF2 relaxation of a slab in our DFT code, 5 runs (82 atoms): 75 to 148 s each on 16 vCPUs (AMD EPYC, Intel Xeon).", "rev-vdW-DF2 single point on a slab in our DFT code, with a search for lower electronic states, 4 runs (82 to 91 atoms): 53 to 367 s each on 16 vCPUs (AMD EPYC, Intel Xeon).", "a search for a fragment's poses with the learned potential PET-MAD (80 atoms): 496 s on 16 vCPUs (AMD EPYC).", "a search for a step's saddles with the learned potential PET-MAD, 2 runs (81 to 91 atoms): 1,634 to 1,831 s each on 16 vCPUs (AMD EPYC).", "a search for a fragment's poses among spectators with the learned potential PET-MAD (90 atoms): 1,125 s on 16 vCPUs (Intel Xeon).", "rev-vdW-DF2 search for a saddle and its ends in our DFT code, with the learned potential PET-MAD choosing the steps (91 atoms): 986 s on 16 vCPUs (AMD EPYC).", "r²SCAN+rVV10 single point on a slab in our DFT code, with a search for lower electronic states, 2 runs (82 to 91 atoms): 157 to 347 s each on 16 vCPUs (AMD EPYC, Intel Xeon).", "optB88-vdW single point on a slab in our DFT code, with a search for lower electronic states, 2 runs (82 to 91 atoms): 150 to 193 s each on 16 vCPUs (Intel Xeon).", "RPBE single point on a slab in our DFT code, with a search for lower electronic states, 2 runs (82 to 91 atoms): 39 to 44 s each on 16 vCPUs (AMD EPYC).", "rev-vdW-DF2 force constants of an adsorbate by finite differences in our DFT code, 2 runs (91 atoms): 416 to 467 s each on 16 vCPUs (AMD EPYC)."]}